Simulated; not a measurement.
{"formula": "Zn2PdF6", "space_group": "P-31m", "property": "band gap and magnetic moments under pressure", "method": {"name": "r²SCAN, from cells of slightly less and more volume with the shape and atoms relaxed, at 0 K", "program": "dft", "known_error": "In our tests of r²SCAN on nine mostly stiff crystals without moments, the gap's dE/d ln V was on average 1.0 eV from the measured one and its dE/dP 7 meV per GPa, though a soft crystal's error per GPa can be many times that, and those tests say nothing of a magnet's slopes."}, "notes": ["The remaining notes are on the crystal's structure and ground state.", "r²SCAN can choose the wrong magnetic order, or give one to a crystal that really has none."], "caution": "Some of these results are doubtful; see the notes after them.", "structure": {"cell": {"a": 5.255, "c": 4.594}, "sites": [["Zn", "2c", "1/3", "2/3", 0], ["Pd", "1b", 0, 0, 0.5], ["F", "6k", 0.3473, 0, 0.234]], "relaxed_in": "r²SCAN", "starting_structure": "a calculated one from the Alexandria database"}, "values": {"gap_slope_with_pressure_meV_per_GPa": 4.3, "gap_slope_with_log_volume_eV": -0.42, "least_direct_gap_slope_with_log_volume_eV": -0.44, "log_moment_slope_with_log_volume": -0.01, "hydrostatic_bulk_modulus_GPa": 96.1}, "ground_state": {"method": "r²SCAN", "program": "dft", "energy_above_hull_meV_per_atom": 23, "band_gap_eV": 2.32, "magnetic_order": "antiferromagnetic"}, "notes_on_the_results": {"notes": ["With 2% less and more volume (steps of 0.02 in ln V), and the shape and atoms relaxed, in the same magnetic order, the pressure changes by +1.99 and −1.85 GPa, which is a bulk modulus of 96.1 GPa. Each 1% of volume changes a by 0.15% and c by 0.70%.", "The r²SCAN gap changes by +7 meV when squeezed and by −10 meV when stretched, so dE/d ln V is −0.42 eV and dE/dP is 4.3 meV per GPa.", "The least direct gap changes by +7 meV when squeezed and by −10 meV when stretched, so its dE/d ln V is −0.44 eV and its dE/dP is 4.6 meV per GPa.", "The integral of the spin density's size, which is 0.23 μB per atom, changes by +0.03% when squeezed and by −0.02% when stretched, so d ln m/d ln V is −0.01.", "A slope of under 1 eV in the volume is within the method's error, so even its sign is unsure.", "The remaining notes are on the crystal's structure and ground state.", "Without a U, the gap in r²SCAN of a compound with moments on an open d shell can be several times too narrow."]}, "run_times": {"this_property": ["r²SCAN relaxation in a fixed cell, 5 runs (18 atoms, 196 k-points, spin-polarised): from 10 s (1 step) to 13 s (3 steps) on 16 vCPUs (AMD EPYC), summing to 58 s.", "r²SCAN single point with band energies, 3 runs (18 atoms, 196 k-points, spin-polarised): from 10 s (bands at 26 k-points) to 13 s (bands at 20 k-points) on 16 vCPUs (AMD EPYC), summing to 34 s.", "Together these used 25 vCPU-minutes."]}}